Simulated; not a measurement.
{"formula": "Li2TlAlTe4", "space_group": "I-4", "property": "Bader charges", "method": {"name": "r²SCAN+rVV10, with Bader's analysis of the density", "program": "our DFT code", "known_error": "In our tests on over 100 crystals, our DFT code's and VASP's mean charges of an element differed by 0.01 e in the median, and by about 0.3 e at most, in perchlorates, where our DFT code's match a calculation with all the electrons."}, "notes": ["A Bader charge is not an oxidation state: in a salt it's usually smaller, and in an alloy it also counts how the atoms share the space.", "Our own script averages the atoms' charges, and gives any maximum of the density on a bond between two like atoms of a non-metal or metalloid to those atoms.", "The values leave out spin–orbit coupling.", "The remaining notes are on the crystal's structure and ground state.", "The gap in r²SCAN+rVV10 is typically 20 to 30% too narrow, by our tests.", "With spin–orbit coupling a gap in r²SCAN+rVV10 is usually too narrow, so it needn't be nearer the real one than the gap without."], "values": {"mean_charges_e": {"Li": 0.87, "Tl": 0.48, "Al": 2.02, "Te": -1.06}, "mean_basin_volumes_Å3": {"Li": 4.0, "Tl": 29.6, "Al": 8.3, "Te": 51.7}}, "structure": {"cell": {"a": 6.405, "c": 12.332}, "sites": [["Li", "2a", 0, 0, 0], ["Li", "2c", 0, 0.5, 0.25], ["Tl", "2b", 0, 0, 0.5], ["Al", "2d", 0, 0.5, 0.75], ["Te", "8g", 0.2316, 0.2496, 0.8671]], "relaxed_in": "r²SCAN+rVV10", "starting_structure": "a calculated one from the Open Quantum Materials Database"}, "ground_state": {"method": "r²SCAN+rVV10", "program": "our DFT code", "energy_above_hull_meV_per_atom": 44, "magnetic_order": "none"}, "run_times": {"this_property": ["Our DFT code, r²SCAN+rVV10 single point with Bader charges (8 atoms, 144 k-points): 48 s on 4 vCPUs (Intel Xeon)."]}}